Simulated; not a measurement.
{"formula": "Sr3PtZn3", "space_group": "C2/m", "property": "Bader charges", "method": {"name": "r²SCAN, with Bader's analysis of the density", "program": "our DFT code", "known_error": "In our tests on over 100 crystals, our DFT code's and VASP's mean charges of an element differed by 0.01 e in the median, and by about 0.3 e at most, in perchlorates, where our DFT code's match a calculation with all the electrons."}, "notes": ["Sites are numbered by element in the order of the structure's list, and are given only where an element's atoms differ by 0.05 e or more.", "A Bader charge is not an oxidation state: in a salt it's usually smaller, and in an alloy it also counts how the atoms share the space.", "Our own script averages the atoms' charges, and gives any maximum of the density on a bond between two like atoms of a non-metal or metalloid to those atoms.", "Electrons between the atoms, as in an electride, count as an atom's unless the density has a maximum there.", "The values leave out spin–orbit coupling."], "structure": {"cell": {"a": 11.467, "b": 4.458, "c": 15.694, "beta": 108}, "sites": [["Sr", "4i", 0.0237, 0, 0.3897], ["Sr", "4i", 0.1091, 0, 0.9211], ["Sr", "4i", 0.2508, 0, 0.242], ["Pt", "4i", 0.2694, 0, 0.6145], ["Zn", "4i", 0.3209, 0, 0.4627], ["Zn", "4i", 0.408, 0, 0.9211], ["Zn", "4i", 0.4474, 0, 0.764]], "relaxed_in": "r²SCAN", "starting_structure": "a calculated one from the Alexandria database"}, "values": {"mean_charges_e": {"Sr": 1.27, "Pt": -1.61, "Zn": -0.74}, "charges_of_unlike_sites_e": {"Sr1": 1.33, "Sr2": 1.22, "Sr3": 1.27, "Zn1": -0.09, "Zn2": -1.21, "Zn3": -0.91}, "mean_basin_volumes_Å3": {"Sr": 22.6, "Pt": 32.1, "Zn": 30.3}}, "ground_state": {"method": "r²SCAN", "program": "our DFT code", "energy_above_hull_meV_per_atom": 21, "magnetic_order": "none"}, "run_times": {"this_property": ["Our DFT code, r²SCAN single point with Bader charges (14 atoms, 288 k-points): 17 s on 16 vCPUs (AMD EPYC)."]}}